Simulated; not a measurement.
{"step": "CH3NH2* → CH3* + NH2*", "face": "PtSi(011)", "about": "Part of a network of reactions for the thermal atomic layer deposition of PtSi on itself. The slab was cut from the crystal at rev-vdW-DF2's lattice (a = 5.657, b = 3.626, c = 5.967 Å), and is 8.2 Å thick, with its lowest 50% of atoms held and Si outermost. In rev-vdW-DF2 it had the lowest surface energy of 37 endings of 9 low-index faces that aren't polar, each in its smallest cell, at chemical potentials midway between those of the film's equilibria with its two neighbouring solids. In rev-vdW-DF2's tests of this slab with Cl, CO and an adatom, a finer k-mesh than the energies' moved an energy of adsorption by up to 0.02 eV (1.4%), and more held layers by 0.11 eV (9.7%), where the percentages are of those energies' mean size.", "method": "Plane-wave PAW DFT in our DFT code. rev-vdW-DF2 made the structures and vibrations, from starts that learned potentials proposed, and r²SCAN+rVV10, optB88-vdW and RPBE are single points on those structures. optB88-vdW is close kin to rev-vdW-DF2, so their agreement shows little, and RPBE has no dispersion, so it binds large fragments too weakly. A star marks what is adsorbed. Each fragment is alone in its cell on a clean face, where a film that grows is crowded and rough. Energies are electronic, with no zero-point energy unless they say so. The slab is Pt48Si48, with its lowest 48 atoms held, in a cell of 1.58 nm² by 25 Å, with a dipole correction. Its k-mesh is 2×2 shifted for structures and 2×2 shifted for energies, which are extrapolated from a Gaussian smearing of 0.2 eV. Each energy had a search for lower electronic states. rev-vdW-DF2's also tested for a magnet, and the other methods have spin only where it found one. Wavenumbers are with the slab held still, so by the reduced mass the stretch of a bond to one of its atoms is too low, by up to about half where that atom is much the lighter. Reactants and products are each at their lowest found, and apart, from runs that aren't among those timed here. Free molecules and solids were relaxed in rev-vdW-DF2 too, in cells and meshes of their own, and each method has one cutoff for them and the slab. Atoms count as bonded within 1.22 times the sum of their covalent radii plus 0.1 Å, and hollows of different stacking aren't told apart.", "search": "The learned potential PET-MAD began 18 scans and 40 guesses with the bonds half made, and refined the lowest, which it also tried at 24 other places. Another learned potential climbed from 32 copies of the lowest tops. DFT tried 3 of the lowest paths, and a lower one may exist. Moves between sites and conformers are taken to be faster than the step. One calculator jumped between all these structures, which is the likely cause of any warning on its trajectory's energy.", "known_errors": ["Against 15 barriers of small molecules on Ru, Rh, Ir and NiAl, derived from measurements (three are those of functionals that match molecular beams, one of them RPBE), the mean absolute error was 0.41 eV (46% of the mean size) in rev-vdW-DF2, 0.50 (55%) in r²SCAN+rVV10, 0.35 (39%) in optB88-vdW and 0.16 (18%) in RPBE. On average rev-vdW-DF2 put the 7 from the gas 0.56 eV (77%) too low, the 5 splittings on the surface 0.29 eV (31%) too low and the 3 recombinations 0.28 eV (22%) too high. In rev-vdW-DF2, 29 differences between them of over 0.2 eV (0.87 on average) were 58% off, and 86% had the right sign. So rev-vdW-DF2 missed our pass mark (0.2 eV and 25%, with differences under 50% off and 85% right in sign). RPBE met it. Trends between faces are barely tested. No measured case had a halogen, a precursor or a large ligand, or was on Mo or a silicide.", "A random 162 steps were searched again on PET-MAD alone, about three times as hard and from another seed. In rev-vdW-DF2 its top was over 0.1 eV lower (about 14% of a typical barrier) in 24, and that much higher in 11. Only 10 of the lower ones were converged saddles that lead to the products, and those were at most 0.5 eV lower.", "As a test of the program alone, VASP made r²SCAN+rVV10 single points on the same structures for 1099 steps of smaller fragments without spin. Its barriers differed from our DFT code's by a mean 0.004 eV (0.6% of their mean size), and by at most 0.03."], "outcome": "The top is a saddle that was converged on DFT's forces, with a negative curvature along its mode. DFT relaxations from its two sides gave the structures before and after it. Those could stop at 0.05 eV/Å, so either may be a shelf and no true minimum.", "top_above_the_reactants_eV": {"rev-vdW-DF2": 1.69, "r²SCAN+rVV10": 1.81, "optB88-vdW": 1.64, "RPBE": 1.81, "range": "0.17 eV, 10% of their mean size (0.17 eV without RPBE)"}, "top_above_the_free_molecule_eV": {"rev-vdW-DF2": 0.19, "r²SCAN+rVV10": 0.05, "optB88-vdW": 0.14, "RPBE": 0.91, "range": "0.86 eV, 267% of their mean size (0.14 eV without RPBE)", "signs": "agree"}, "reaction_energy_eV": {"rev-vdW-DF2": -1.25, "r²SCAN+rVV10": -1.47, "optB88-vdW": -1.29, "RPBE": -1.38, "range": "0.22 eV, 16% of their mean size (0.22 eV without RPBE)", "signs": "agree"}, "rates": {"about": "By transition-state theory, at kT/h over the highest in free energy of the top and the two sides, with no tunnelling, diffusion or count of equivalent paths. Where two fragments meet, a constant is per site, and is to be multiplied by both coverages. The adsorbate's atoms vibrate harmonically on a rigid slab, with imaginary modes and those under 50 cm⁻¹ raised to that, which understates the entropy of what is loosely bound.", "°C": [200, 300, 400], "forward": {"rev-vdW-DF2_zero_point_change_to_the_top_eV": -0.17, "rev-vdW-DF2_prefactor_over_the_top_at_300_°C_per_s": "6.5e+12", "log10_rate_constant_per_s": {"rev-vdW-DF2": [-3.5, -0.5, 1.6], "r²SCAN+rVV10": [-4.7, -1.5, 0.7], "optB88-vdW": [-2.9, 0.0, 2.0], "RPBE": [-4.7, -1.5, 0.7], "range": [1.8, 1.5, 1.3], "range_without_RPBE": [1.8, 1.5, 1.3]}}, "backward": {"rev-vdW-DF2_zero_point_change_to_the_top_eV": 0.0, "rev-vdW-DF2_prefactor_over_the_top_at_300_°C_per_s": "1.8e+12", "log10_rate_constant_per_s": {"rev-vdW-DF2": [-19.0, -13.6, -9.7], "r²SCAN+rVV10": [-22.7, -16.6, -12.3], "optB88-vdW": [-18.9, -13.4, -9.6], "RPBE": [-21.6, -15.7, -11.6], "range": [3.8, 3.2, 2.7], "range_without_RPBE": [3.8, 3.2, 2.7]}}, "from_the_gas": {"about": "Of an ideal gas that is trapped at every collision, and then either leaves or takes this step, on 15 sites a nm².", "collisions_per_site_and_s_at_10_Pa": [14000.0, 13000.0, 12000.0], "log10_chance_per_collision": {"rev-vdW-DF2": [-5.3, -4.9, -4.5], "r²SCAN+rVV10": [-3.8, -3.6, -3.5], "optB88-vdW": [-4.8, -4.4, -4.2], "RPBE": [-12.9, -11.2, -9.9], "range": [9.1, 7.6, 6.4], "range_without_RPBE": [1.5, 1.3, 1.0]}}}, "in_rev-vdW-DF2": {"apart": {"CH3NH2*": "N to 1 Si", "CH3*": "C to 1 Si", "NH2*": "N to 1 Si"}, "along_the_path": {"before": {"eV_against_the_top_on_the_structures_mesh": -1.68, "parting_C1–N5_Å": 1.5, "bonded": "N to 1 Si"}, "top": {"eV_against_the_top_on_the_structures_mesh": 0.0, "parting_C1–N5_Å": 2.29, "bonded": "N to 1 Si"}, "after": {"eV_against_the_top_on_the_structures_mesh": -1.3, "parting_C1–N5_Å": 3.36, "bonded": "C to 1 Pt; N to 1 Si"}}, "at_the_top": {"bonds_to_the_slab_Å": {"N5–Si(s)": [1.78]}, "own_bonds_Å": {"C1–H2": 1.08, "C1–H3": 1.09, "C1–H4": 1.08, "N5–H6": 1.02, "N5–H7": 1.02}, "bader_charge_e": -0.4, "bader_charges_e": {"C1": -0.07, "H2": 0.09, "H3": 0.06, "H4": 0.09, "N5": -1.33, "H6": 0.39, "H7": 0.39}, "work_function_eV": {"clean": 5.07, "with_it": 4.46}, "largest_move_of_a_slab_atom_Å": 0.09, "wavenumbers_cm-1": "440i 85 151 158 164 234 440 535 650 665 778 817 857 1339 1371 1500 2994 3175 3240 3366 3468", "structure_Å": "C1 0.00 0.00 1.66; H2 0.18 0.98 1.23; H3 0.43 -0.24 2.64; H4 -0.42 -0.80 1.08; N5 -2.17 0.76 1.64; H6 -2.10 1.64 2.16; H7 -2.71 0.07 2.17; Si(s) -2.56 0.91 -0.09"}}, "notes": ["No barrier was sought between the gas and its adsorbed state."], "run_times": ["a search for a fragment's poses with the learned potential PET-MAD (103 atoms): 247 s on 16 vCPUs (Intel Xeon).", "a search for a step's saddles with the learned potential PET-MAD (103 atoms): 1,374 s on 16 vCPUs (AMD EPYC).", "rev-vdW-DF2 search for a saddle and its ends in our DFT code, with the learned potential PET-MAD choosing the steps (103 atoms): 1,047 s on 16 vCPUs (AMD EPYC).", "rev-vdW-DF2 relaxation of a slab in our DFT code (96 atoms): 43 s on 16 vCPUs (AMD EPYC).", "rev-vdW-DF2 single point on a slab in our DFT code, with a search for lower electronic states, 3 runs (96 to 103 atoms): 25 to 555 s each on 16 vCPUs (AMD EPYC, Intel Xeon).", "r²SCAN+rVV10 single point on a slab in our DFT code, with a search for lower electronic states, 2 runs (96 to 103 atoms): 137 to 271 s each on 16 vCPUs (AMD EPYC, Intel Xeon).", "optB88-vdW single point on a slab in our DFT code, with a search for lower electronic states, 2 runs (96 to 103 atoms): 42 to 65 s each on 16 vCPUs (AMD EPYC, Intel Xeon).", "RPBE single point on a slab in our DFT code, with a search for lower electronic states, 2 runs (96 to 103 atoms): 25 to 57 s each on 16 vCPUs (AMD EPYC, Intel Xeon).", "searches for saddles and their ends with a learned potential, and not DFT (103 atoms): 25 s on one shared H100.", "rev-vdW-DF2 force constants of an adsorbate by finite differences in our DFT code, 2 runs (103 atoms): 511 to 642 s each on 16 vCPUs (Intel Xeon)."]}